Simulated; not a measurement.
{"formula": "SrFeOsO6", "space_group": "P312", "property": "Mössbauer parameters", "of": {"nucleus": "189Os"}, "method": {"name": "r²SCAN", "program": "dft", "known_error": "These runs use the DFT code's usual PAW data, as the ground state did."}, "notes": ["The parameters are for atoms at rest. Velocities are for the γ ray of 36.2 keV. They are calculated without the U, on the structure and in the magnetic order that r²SCAN+U gave. The coupling is eQVzz, for the ground level's tabulated quadrupole moment Q of +860 mb (Stone, IAEA, INDC(NDS)-0833, 2021).", "The hyperfine field rests on the calculated magnetic order, leaves out its orbital and dipolar parts, which can be as large, and isn't given as a value. It has hardly been tested at this nucleus, and may be several times off.", "The isomer shift is against a source of ¹⁸⁹Ir, from the density at the nucleus by a straight line that is fitted to the measured shifts of 5 sites. So few sites, none of them in an alloy, make the known error itself unsure, and three of them are complex ions, which we calculated in salts of our own choice. We haven't compared this nucleus's calculated couplings with measured ones.", "Spin–orbit coupling is left out, which can move the gradients at and beside Os. In our tests it moved some heavy elements' by next to nothing, and Bi's in Bi₂Se₃ by over half.", "The gradients are those of the magnetic state, whose order, uneven filling of the orbitals or slight distortion can give a site a gradient or an asymmetry that the structure's symmetry forbids.", "The gradient at Os depends on how its open d shell is filled, which spin–orbit coupling, left out here, can change. In our tests on four salts of Fe with nearly degenerate d orbitals, the splittings were mostly 1.6 to 3 times too large.", "The remaining notes are on the crystal's structure and ground state.", "The magnetic orders were compared without spin–orbit coupling, which is strong on Os, and can change which is lowest.", "r²SCAN+U can choose the wrong magnetic order, or give one to a crystal that really has none."], "caution": "The crystal's structure or ground state is in some doubt; see the notes after the results.", "structure": {"cell": {"a": 5.206, "c": 5.274}, "sites": [["Sr", "1a", 0, 0, 0], ["Fe", "1d", "1/3", "2/3", 0.5], ["Os", "1f", "2/3", "1/3", 0.5], ["O", "6l", 0.3902, 0.0176, 0.7012]], "relaxed_in": "r²SCAN+U (U = 2.5 eV on Fe)", "starting_structure": "a calculated one from the Alexandria database"}, "values": {"sites": {"Os": {"isomer_shift_mm_per_s": -1.79, "quadrupole_coupling_mm_per_s": -7.26, "Vzz_1e21_V_per_m2": -10.2, "asymmetry": 0, "Vzz_axis": "along c", "contact_hyperfine_field_T": null}}}, "ground_state": {"method": "r²SCAN+U", "program": "dft", "energy_above_hull_meV_per_atom": 41, "magnetic_order": "ferrimagnetic", "kind_of_order_is_decided_in_this_method": false}, "notes_on_the_results": {"notes": ["At Os the calculation gives a contact hyperfine field of +41.4 T, counted as positive along the crystal's net spin moment.", "By Löwdin's projections in the DFT code, Os's d orbitals hold 5.47 electrons, and dxy + dx²−y² − (dxz + dyz)/2 − dz² is −0.10, with z along the axis of Vzz. These counts move charge from anions to cations, so they compare only between sites with like neighbours, and to about 0.03 electron. A positive imbalance makes Vzz more positive, but uneven p orbitals, which aren't counted, often outweigh it.", "The remaining notes are on the crystal's structure and ground state.", "The magnetic order is undecided, since the lowest states are too close to rank with confidence.", "The electrons with a U may settle in several states, and this is the lowest that a search found in this cell.", "The crystal comes out as a metal with its U, which suits insulators: a U favours moments, and an order of charges or orbitals that would open a gap can be missed."]}, "run_times": {"this_property": ["r²SCAN single point with electric field gradients (9 atoms, 3,328 k-points, spin-polarised): 4.0 min on 16 vCPUs (Intel Xeon).", "r²SCAN single point with electric field gradients on a coarser k-mesh as a check (9 atoms, 1,536 k-points, spin-polarised): 3.5 min on 16 vCPUs (Intel Xeon).", "r²SCAN single point (9 atoms, 72 k-points, spin-polarised): 52 s on 4 vCPUs (Intel Xeon).", "r²SCAN single point, 2 runs (9 atoms, 720 k-points, spin-polarised): 84 s to 1.9 min each on 16 vCPUs (AMD EPYC).", "Together these used 3.0 vCPU-hours."]}}